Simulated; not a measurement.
{"formula": "CoCr(BO3)2", "space_group": "R-3", "property": "band gap", "method": {"name": "HSE06, without phonons or spin–orbit coupling", "program": "dft", "known_error": "In our tests on 44 magnetic insulators of 3d metals, HSE06 missed the measured gap, mostly an edge of absorption, by 0.7 eV on average, and was usually too wide."}, "notes": ["Whether the gap is direct is judged in the zone of the magnetic cell, which is twice as large as the crystal's primitive cell and folds its bands.", "If this gap lies between the filled and the empty d levels of Co, HSE06 may overstate it, since in pyrite it sets such levels over 1 eV farther apart than GW does (Zhang and Jiang, 2021, Front. Chem. 9, 747972).", "Excitations within a partly filled d shell can absorb light far below this gap.", "The remaining notes are on the crystal's structure and ground state.", "r²SCAN+U can choose the wrong magnetic order, or give one to a crystal that really has none."], "structure": {"cell": {"a": 4.525, "c": 14.041}, "sites": [["Co", "3a", 0, 0, 0], ["Cr", "3b", 0, 0, 0.5], ["B", "6c", 0, 0, 0.2535], ["O", "18f", 0.0059, 0.3067, 0.748]], "relaxed_in": "r²SCAN+U (U = 2.3 eV on Co and 1 eV on Cr)", "starting_structure": "a calculated one from the Open Quantum Materials Database"}, "values": {"band_gap_eV": 3.55, "gap_type": "indirect, but nearly direct", "least_direct_gap_eV": 3.57, "sizes_of_the_largest_moments_within_atomic_spheres_μB": {"Cr": 2.49}}, "ground_state": {"method": "r²SCAN+U", "program": "dft", "energy_above_hull_meV_per_atom": 30, "band_gap_eV": 2.13, "magnetic_order": "antiferromagnetic"}, "run_times": {"this_property": ["HSE06 single point with band energies (20 atoms, 48 k-points, bands at 6 k-points, spin-polarised): 75 s on 16 vCPUs (AMD EPYC)."]}}